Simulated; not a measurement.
{"formula": "MnPd4Ag3", "space_group": "I4/mmm", "property": "magnetic moments under pressure", "method": {"name": "r²SCAN, from cells of slightly less and more volume with the shape and atoms relaxed, at 0 K", "program": "dft", "known_error": "In our tests of r²SCAN on three strongly magnetic metals, the net moment's fall with pressure was within 12% of the measured one in two of them, but three times too small in YFe₂, and in 29 crystals whose d ln m/d ln V was 1 or more, another meta-GGA found no magnetic order in half, and typically differed by a factor of two in the rest."}, "notes": ["The remaining notes are on the crystal's structure and ground state.", "r²SCAN can give a metal moments that are too large, or that the real one lacks, and can choose the wrong order."], "values": {"log_moment_slope_with_log_volume": 0.06, "hydrostatic_bulk_modulus_GPa": 137}, "structure": {"cell": {"a": 4.093, "c": 15.056}, "sites": [["Mn", "2a", 0, 0, 0], ["Pd", "8g", 0, 0.5, 0.1208], ["Ag", "2b", 0, 0, 0.5], ["Ag", "4e", 0, 0, 0.2503]], "relaxed_in": "r²SCAN", "starting_structure": "a calculated one from the Alexandria database"}, "ground_state": {"method": "r²SCAN", "program": "dft", "energy_above_hull_meV_per_atom": 29, "magnetic_order": "ferromagnetic"}, "notes_on_the_results": {"notes": ["With 2% less and more volume (steps of 0.02 in ln V), and the shape and atoms relaxed, in the same magnetic order, the pressure changes by +2.90 and −2.60 GPa, which is a bulk modulus of 137 GPa. Each 1% of volume changes a by 0.41% and c by 0.18%.", "The integral of the spin density's size, which is 0.64 μB per atom, changes by −0.13% when squeezed and by +0.12% when stretched, so d ln m/d ln V is 0.06. The net moment changes by −0.005 and +0.005 μB per formula unit."]}, "run_times": {"this_property": ["r²SCAN relaxation in a fixed cell, 5 runs (8 atoms, 800 k-points, spin-polarised): from 10 s (2 steps) to 15 s (3 steps) on 16 vCPUs (AMD EPYC), summing to 64 s."]}}